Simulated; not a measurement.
{"formula": "BaMnCl4", "space_group": "I4_1/amd", "property": "electric field gradients and quadrupole couplings", "method": {"name": "r²SCAN+U+rVV10 (U = 1.7 eV on Mn)", "program": "dft", "known_error": "In our tests on 74 crystals, none a known magnet or with a U, 83 quadrupole couplings lay typically 10% from the measured ones, but small ones can be far off, and in four salts with nearly degenerate d orbitals Fe's Mössbauer splittings were mostly 1.6 to 3 times too large."}, "notes": ["The gradients are for atoms at rest. Vzz is the tensor's principal value of largest size. A coupling is the size of eQVzz/h, for the isotope's tabulated quadrupole moment Q (Stone, IAEA, INDC(NDS)-0833, 2021).", "The gradients are those of the magnetic state, whose order, uneven filling of the orbitals or slight distortion can give a site a gradient or an asymmetry that the structure's symmetry forbids. Where it makes a site's atoms differ, the largest is given. An NQR line leaves out the hyperfine field of that order, which would split it.", "The remaining notes are on the crystal's structure and ground state.", "In our tests on five chlorides and bromides, the gap in r²SCAN with a U was up to 1.5 eV too narrow.", "r²SCAN+U+rVV10 can choose the wrong magnetic order, or give one to a crystal that really has none."], "structure": {"origin_choice": 2, "cell": {"a": 9.647, "c": 8.461}, "sites": [["Ba", "4a", 0, 0.75, 0.125], ["Mn", "4b", 0, 0.25, 0.375], ["Cl", "16h", 0, 0.0657, 0.1914]], "relaxed_in": "r²SCAN+U+rVV10 (U = 1.7 eV on Mn)", "starting_structure": "a calculated one from the Alexandria database"}, "values": {"sites": {"Ba": {"Vzz_1e21_V_per_m2": 0.36, "asymmetry": 0.0, "isotope": "137Ba", "quadrupole_coupling_size_MHz": 2.06, "highest_NQR_line_MHz": 1.03}, "Mn": {"Vzz_1e21_V_per_m2": -2.6, "asymmetry": 0.0, "isotope": "55Mn", "quadrupole_coupling_size_MHz": 20.8, "highest_NQR_line_MHz": 6.23}, "Cl": {"Vzz_1e21_V_per_m2": 6.51, "asymmetry": 0.48, "Vzz_axis": "towards a neighbouring Mn", "isotope": "35Cl", "quadrupole_coupling_size_MHz": 12.9, "highest_NQR_line_MHz": 6.68}}}, "ground_state": {"method": "r²SCAN+U+rVV10", "program": "dft", "energy_above_hull_meV_per_atom": 79, "magnetic_order": "antiferromagnetic"}, "notes_on_the_results": {"notes": ["By Löwdin's projections, Cl's p orbital along the axis of Vzz holds 1.80 electrons, and the two across it 1.89 each on average. These counts move charge from anions to cations, so they compare only between sites with like neighbours, and to about 0.03 electron. In our tests an imbalance of under 0.2 electron followed the gradient poorly."]}, "run_times": {"this_property": ["r²SCAN+U+rVV10 single point with electric field gradients (12 atoms, 5×5×5 k-mesh, spin-polarised): 44 s on 16 vCPUs (Intel Xeon).", "r²SCAN+U+rVV10 single point (12 atoms, 5×5×5 k-mesh, spin-polarised): 30 s on 16 vCPUs (Intel Xeon).", "Together these used 20 vCPU-minutes."]}}